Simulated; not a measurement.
{"formula": "Ca2CuF6", "space_group": "Cmce", "property": "magnetic ordering temperature, exchange couplings and magnons", "method": {"name": "r²SCAN+U (U = 3 eV on Cu) fit to collinear orders' energies, with a classical Monte Carlo", "program": "The DFT code and UppASD 6.0.2", "known_error": "Our tests had too few crystals with such spins to give its error."}, "notes": ["These values belong to the calculated collinear order, which may well not be the real one, and another order would have others.", "The couplings are from the energies of collinear orders, with the relaxed crystal held. 13 runs were made, in cells of up to 36 atoms. The k-meshes have 18 to 36 points.", "The Curie–Weiss temperature is much rougher than an ordering temperature, and can have the wrong sign where couplings compete.", "With the same couplings, quantum spins S would have mean-field and Curie–Weiss temperatures (S + 1)/S times as large as these classical ones.", "With a U the couplings and magnons may still be too strong. Classical spins order too low, which can hide that in the temperature.", "The remaining notes are on the crystal's structure and ground state.", "In our tests on five chlorides and bromides, the gap in r²SCAN with a U was up to 1.5 eV too narrow. We have tested no fluoride, whose gap may be several eV too narrow.", "r²SCAN+U can choose the wrong magnetic order, or give one to a crystal that really has none."], "caution": "The crystal's structure or ground state is in some doubt; see the notes after the results.", "values": {"curie_temperature_K": null}, "structure": {"cell": {"a": 15.818, "b": 5.405, "c": 5.399}, "sites": [["Ca", "8d", 0.3356, 0, 0], ["Cu", "4a", 0, 0, 0], ["F", "8e", 0.25, 0.2386, 0.25], ["F", "16g", 0.0835, 0.1779, 0.8211]], "relaxed_in": "r²SCAN+U (U = 3 eV on Cu)", "starting_structure": "a guess, made by putting other elements into another crystal's structure, and relaxing or resizing it with learned potentials"}, "ground_state": {"method": "r²SCAN+U", "program": "dft", "energy_above_hull_meV_per_atom": 4, "magnetic_order": "ferromagnetic", "kind_of_order_is_decided_in_this_method": false}, "notes_on_the_results": {"notes": ["Without a U, this fit gave KCuF₃ five times its measured temperature, so with spins on Cu none of the figures below is given as a value.", "They are fitted to E = −Σ J e·e over pairs of unit vectors, so a positive J favours parallel spins. There are 5 couplings, out to 8.4 Å, which take in those of longer bonds. The fit has no separate term for one bond within that reach. The fit misses the energies by 0.00 meV per spin, where those energies span 0.10 meV per spin. The spins are Cu 1.0 μB, by the orders' net moments.", "The chief couplings in meV, each with the first atom's number of such neighbours: Cu–Cu +0.02 (4 at 3.82 Å), 0.00 (4 at 5.40 Å), 0.00 (2 at 7.64 Å), 0.00 (4 at 8.36 Å).", "All of one atom's couplings add up to: Cu +0.07 meV.", "Cooled in UppASD, the model ends in another collinear order, 0.01 meV per spin below this order. That gain is 16.1% of the cooled state's energy. In that state the Cu–Cu pairs at 8.36 Å that are parallel in this order have a mean cosine of −1.00.", "In a classical Monte Carlo (UppASD) the cooled state orders at 0.19 K, against 0.33 K in mean field. That state isn't the collinear order that was calculated. The Curie–Weiss temperature is +0.27 K.", "The remaining notes are on the crystal's structure and ground state.", "The magnetic order is undecided, since the lowest states are too close to rank with confidence."]}, "run_times": {"this_property": ["r²SCAN+U single point, 5 runs (spin-polarised): from 17 s (18 atoms, 36 k-points) to 53 s (36 atoms, 18 k-points) on 4 vCPUs (AMD EPYC), summing to 2.8 min.", "r²SCAN+U single point, 8 runs (36 atoms, spin-polarised): from 12 s (18 k-points) to 23 s (24 k-points) on 16 vCPUs (AMD EPYC), summing to 2.4 min.", "UppASD, classical Heisenberg Monte Carlo temperature scan with the model's ground state (2 spins and 14 couplings per cell, supercells of some thousands of spins): 33 s on 16 vCPUs (AMD EPYC).", "Together these used 57 vCPU-minutes."]}}